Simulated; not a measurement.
{"formula": "Ba2SrWO6", "space_group": "C2/m", "property": "orbital make-up of the electronic states", "method": {"name": "r²SCAN, with Löwdin's projections of the states", "program": "our DFT code", "known_error": "In our tests on 61 crystals, our DFT code and VASP agreed within 0.05 eV on a centre and 1 point on a share nine times in ten, but another choice of orbitals often changes a share by 10 to 60% of itself, and typically moves a centre by 0.1 eV, or by 0.3 for an early metal's d and 0.7 for a metal's p."}, "notes": ["Our DFT code projects the states on free atoms' orbitals, made orthogonal by Löwdin's method, and our own script averages over energy, so counts and shares are approximate.", "A shell's centre is the mean energy of the middle 80% of its filled states, over all its element's atoms, and its marks are the means around their 10% and 90% points. Its count includes its share of the bonds, so a formally empty shell has one too.", "What a shell has below the lowest energy that is counted, as in the 2s bands of N, O and F, is left out, so its count can be short.", "Energies are from the valence-band top, and states are counted down to −12 eV, or −17 for Ba 5p. A shell may have gaps between its marks, so its centre is a mean and needn't be a level. Weight in a distant band can pull a mark far out, and the centre too.", "The shares of the highest filled and the lowest empty state are means over any states that are degenerate with them. Those within 0.3 eV can differ, since a flatter band nearby can outweigh that state.", "The rest of the states lies in shells that aren't named, such as most elements' outer s, or in no orbital, as between the atoms. Most metals' empty p shells aren't projected on, so their neighbours' counts and shares take in part of that weight.", "The empty d shells of Ba and Sr are projected on for the shares, and not for the counts.", "The d shells of Ba and Sr are wide enough to take in part of the neighbours' states, so their weight in the filled states can be too high.", "These states are calculated without spin–orbit coupling, which would split Ba 5p and W 5d.", "The remaining notes are on the crystal's structure and ground state.", "In a wide-gap oxide of Ti, V, Nb, Ta, Mo or W, the gap in r²SCAN is typically 0 to 15% below the measured edge of absorption, by our tests."], "values": {"filled_shells": {"Ba 5p": {"electrons_per_atom": 5.9, "centre_eV": -10.78, "lower_mark_eV": -11.0, "upper_mark_eV": -10.3}, "W 5d": {"electrons_per_atom": 3.0, "centre_eV": -3.74, "lower_mark_eV": -4.2, "upper_mark_eV": -3.4}, "O 2p": {"electrons_per_atom": 5.1, "centre_eV": -1.72, "lower_mark_eV": -3.9, "upper_mark_eV": -0.3}}, "shares_within_0.3_eV_of_the_valence_band_top_percent": {"O 2p": 95, "Ba 5d": 2, "the rest": 2}, "shares_within_0.3_eV_of_the_conduction_band_bottom_percent": {"W 5d": 61, "O 2p": 13, "Sr 4d": 12, "Ba 5d": 11, "the rest": 3}, "shares_of_the_highest_filled_state_percent": {"O 2p": 95, "Ba 5d": 2, "the rest": 3}, "shares_of_the_lowest_empty_state_percent": {"W 5d": 61, "Sr 4d": 14, "Ba 5d": 13, "O 2p": 8, "the rest": 3}}, "structure": {"cell": {"a": 10.444, "b": 6.035, "c": 6.139, "beta": 125.03}, "sites": [["Ba", "4i", 0.2476, 0, 0.7408], ["Sr", "2a", 0, 0, 0], ["W", "2d", 0, 0.5, 0.5], ["O", "4i", 0.2815, 0, 0.2091], ["O", "8j", 0.0403, 0.2748, 0.3232]], "relaxed_in": "r²SCAN", "starting_structure": "a calculated one from the Materials Project"}, "ground_state": {"method": "r²SCAN", "program": "our DFT code", "energy_above_hull_meV_per_atom": 0, "magnetic_order": "none"}, "notes_on_the_results": {"notes": ["The highest energy at which Ba 5p holds most of the states is −10.57 eV, and the next band begins 6.20 eV above that."]}, "run_times": {"this_property": ["Our DFT code, r²SCAN single point with density of states, 2 runs (10 atoms, 6×6×6 k-mesh, 13×13×13 k-mesh for the density of states): 27 to 34 s each on 16 vCPUs (AMD EPYC).", "Of these, the runs added for the analysis of the shells (methods run: r²SCAN) used 7.2 vCPU-minutes.", "Of these, the runs added for the analysis of the band edges (methods run: r²SCAN) used 9.1 vCPU-minutes.", "A calculation may also rest on runs that weren't added for it."]}}